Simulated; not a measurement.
{"formula": "CaGaNpCl6", "space_group": "P-31c", "property": "magnetic ground state among collinear orders", "method": {"name": "r²SCAN+U (U = 1 eV on Np)", "program": "dft", "known_error": "Our tests don't give its error for the magnetic order of a compound of Np or Pu, and it can choose the wrong order, or give one to a crystal that really has none."}, "notes": ["The moments are spins alone, and a site's is that within a sphere whose radius is about 0.4 of its atom's shortest bond.", "The values with spin–orbit coupling rest on a further run, with no atom moved and the spins started along c. All the others leave it out. A small change in an actinide's spin doesn't show that the coupling matters little.", "The moments on neptunium are the spins alone, without the orbital moment, which opposes the spin and is usually as large or larger. The real moments on neptunium, and their order, may be quite different, or they may vanish.", "This is the lowest state found from six collinear starts.", "With spin–orbit coupling a gap in r²SCAN+U is usually too narrow, so it needn't be nearer the real one than the gap without."], "caution": "Some of these results are doubtful; see the notes after them.", "structure": {"cell": {"a": 7.202, "c": 12.483}, "sites": [["Ca", "2c", "1/3", "2/3", 0.25], ["Ga", "2b", 0, 0, 0], ["Np", "2d", "2/3", "1/3", 0.25], ["Cl", "12i", -0.0028, 0.3556, 0.6315]], "relaxed_in": "r²SCAN+U (U = 1 eV on Np)", "starting_structure": "a calculated one from the Alexandria database"}, "values": {"magnetic_order": "ferromagnetic", "kind_of_order_is_decided_in_this_method": false, "net_moment_μB_per_formula_unit": 4.0, "magnetisation_T": 0.17, "site_moments_μB": {"Np": 3.7}, "with_spin_orbit": {"sizes_of_spin_moments_μB": {"Np": 3.57}, "net_spin_moment_μB_per_formula_unit": 3.88}, "without_it_on_the_same_k_points": {"sizes_of_spin_moments_μB": {"Np": 3.7}, "net_spin_moment_μB_per_formula_unit": 4.0}}, "ground_state": {"method": "r²SCAN+U", "program": "dft", "energy_above_hull_meV_per_atom": 96}, "notes_on_the_results": {"notes": ["The magnetic order is undecided, since the lowest states are too close to rank with confidence. One of them has opposed spins and no net moment, and the values are for another. The spins lie 7.2 Å or more apart and hardly couple, so they would be paramagnetic at all but the lowest temperatures.", "The electrons with a U may settle in several states, and this is the lowest that a search found in this cell."]}}